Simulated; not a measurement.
{"formula": "Zr3NiSi2", "space_group": "Pnma", "property": "plasma frequency and Fermi velocity", "method": {"name": "r²SCAN", "program": "The DFT code and BoltzTraP2 26.3.1", "known_error": "In our tests on 28 metals, its plasma frequencies missed the measured ones by 13% in the median and were mostly too high, most of all in the magnets Fe and FeSn, at 1.7 and 2.6 times the measured."}, "notes": ["BoltzTraP2 interpolated the bands from 600 irreducible k-points. The sums over the Fermi surface are at 300 K, without spin–orbit coupling. The plasma frequency is Drude's, unscreened. All electrons are taken to have one mean free path λ, which isn't calculated. Correlations that make electrons heavier are left out."], "structure": {"cell": {"a": 10.643, "b": 3.845, "c": 10.409}, "sites": [["Zr", "4c", 0.0479, 0.25, 0.1214], ["Zr", "4c", 0.206, 0.25, 0.8078], ["Zr", "4c", 0.3788, 0.25, 0.067], ["Ni", "4c", 0.137, 0.25, 0.3629], ["Si", "4c", 0.307, 0.25, 0.5054], ["Si", "4c", 0.4746, 0.25, 0.8145]], "relaxed_in": "r²SCAN", "starting_structure": "a calculated one from the Alexandria database"}, "values": {"plasma_frequency_eV": 2.27, "rms_fermi_velocity_1e5_m_per_s": 2.39, "resistivity_times_mean_free_path_1e-16_ohm_m2": 25.3, "lowest_plasma_frequency_eV": 1.75, "highest_plasma_frequency_eV": 2.77, "resistivity_times_mean_free_path_along_best_axis_1e-16_ohm_m2": 18.2, "resistivity_times_mean_free_path_along_worst_axis_1e-16_ohm_m2": 41.4}, "ground_state": {"method": "r²SCAN", "program": "dft", "energy_above_hull_meV_per_atom": 38, "magnetic_order": "none"}, "notes_on_the_results": {"notes": ["The plasma frequency is 2.77 eV along b, 2.18 along c and 1.75 along a, with a root mean square of 2.27. On their own k-mesh, these sums have 0.61 states per eV and atom at the Fermi level.", "The resistivity times λ is 18.2 × 10⁻¹⁶ Ω m² along b, 25.4 along c and 41.4 along a, with a harmonic mean of 25.3."]}, "run_times": {"this_property": ["r²SCAN single point with band energies, 7 runs (24 atoms, 108 k-points): from 19 s (bands at 48 k-points) to 92 s (bands at 600 k-points) on 16 vCPUs, summing to 5.8 min.", "BoltzTraP2, band interpolation and Boltzmann transport, 4 runs (24 atoms, 16 bands): from 4 s (99 irreducible k-points) to 6 s (600 irreducible k-points) on 4 vCPUs (AMD EPYC), summing to 19 s.", "Together these used 94 vCPU-minutes."]}}